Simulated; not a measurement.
{"formula": "Ca2SeS", "space_group": "P4/mmm", "property": "phonon spectrum", "method": {"name": "harmonic phonons by finite displacements in r²SCAN", "program": "The DFT code for the forces and phonopy 4.13 for the interpolation, with our own scripts for the force constants and sums", "known_error": "In our tests of r²SCAN on insulators without moments, the highest optical frequency at Γ, without any longitudinal shift, was typically 1.3% from the measured one (91 crystals) and the entropy at 298 K 1.2% (62), with nine in ten within about 6 and 4%, but one soft polar mode was 30% too low."}, "notes": ["The force constants are from frozen waves at 15 distinct wavevectors, on a superlattice that is at least 20 Å across.", "The LO–TO splitting is from Born charges and ε∞ found by perturbation theory with r²SCAN.", "The optical frequencies at Γ are without the shift of the longitudinal modes.", "The sums over the modes are given whether or not the crystal survives to each temperature, and leave out anharmonicity and thermal expansion.", "An instability between the calculated wavevectors could be missed, as could a weak one to a uniform strain.", "The Debye temperature is that of a Debye spectrum with the same mean frequency, and can lie far from the usual one, which rests on the sound waves.", "The dispersion's lines are in the reciprocal axes of the conventional cell, and run from Γ up to the wave that doubles the primitive cell. A point with * is interpolated, which is least sure for the lowest branches, and can make a real mode imaginary. At ζ = 0 the longitudinal modes have their shift for that direction.", "The remaining notes are on the crystal's structure and ground state.", "The gap in r²SCAN is typically 20 to 30% too narrow, by our tests."], "caution": "The crystal's structure or ground state is in some doubt; see the notes after the results.", "structure": {"cell": {"a": 4.115, "c": 5.819}, "sites": [["Ca", "1a", 0, 0, 0], ["Ca", "1d", 0.5, 0.5, 0.5], ["Se", "1b", 0, 0, 0.5], ["S", "1c", 0.5, 0.5, 0]], "relaxed_in": "r²SCAN", "starting_structure": "a calculated one from the Alexandria database"}, "values": {"has_imaginary_modes": false, "highest_frequency_cm-1": 312, "optical_frequencies_at_gamma_cm-1": [103, 103, 146, 198, 198, 209, 210, 210, 222], "highest_longitudinal_frequency_at_gamma_cm-1": 312, "frequencies_at_zone_boundary_cm-1": {"Z": [68, 68, 87, 87, 139, 178, 198, 198, 207, 211, 211, 282], "M": [90, 98, 98, 114, 157, 157, 200, 213, 213, 217, 222, 222], "X": [100, 126, 128, 140, 159, 164, 189, 205, 211, 220, 223, 272], "A": [116, 116, 148, 154, 154, 165, 205, 209, 213, 213, 221, 221], "R": [131, 134, 135, 139, 148, 176, 178, 181, 213, 234, 254, 279]}, "dispersion_cm-1": {"(ζ, 0, 0)": {"ζ = 0": [0, 0, 0, 103, 104, 146, 198, 206, 209, 210, 222, 306], "ζ = 1/8*": [31, 40, 57, 108, 121, 145, 196, 207, 209, 211, 222, 304], "ζ = 1/4": [62, 78, 107, 120, 141, 159, 189, 200, 207, 219, 221, 296], "ζ = 3/8*": [87, 111, 132, 133, 144, 176, 192, 197, 206, 220, 221, 282], "ζ = 1/2": [100, 126, 128, 140, 159, 164, 189, 205, 211, 220, 223, 272]}, "(ζ, ζ, 0)": {"ζ = 0": [0, 0, 0, 103, 104, 146, 198, 206, 209, 210, 222, 306], "ζ = 1/8*": [43, 44, 85, 115, 132, 144, 200, 206, 208, 212, 221, 295], "ζ = 1/4": [75, 75, 134, 137, 145, 170, 194, 205, 206, 217, 220, 257], "ζ = 3/8*": [90, 92, 119, 126, 153, 173, 201, 207, 211, 218, 221, 225], "ζ = 1/2": [90, 98, 98, 114, 157, 157, 200, 213, 213, 217, 222, 222]}, "(0, 0, ζ)": {"ζ = 0": [0, 0, 0, 103, 103, 155, 198, 198, 210, 210, 217, 312], "ζ = 1/8*": [22, 22, 44, 102, 102, 162, 198, 198, 211, 211, 214, 310], "ζ = 1/4*": [42, 42, 86, 98, 98, 179, 198, 198, 205, 211, 211, 302], "ζ = 3/8*": [59, 59, 92, 92, 121, 190, 198, 198, 198, 211, 211, 290], "ζ = 1/2": [68, 68, 87, 87, 139, 178, 198, 198, 207, 211, 211, 282]}}, "density_of_states": {"bin_width_cm-1": 20, "percent_of_modes": [0, 0, 1, 2, 5, 9, 15, 10, 4, 15, 24, 6, 3, 3, 3, 0]}, "mean_frequency_cm-1": 174, "mean_frequency_by_element_cm-1": {"Ca": 179, "Se": 139, "S": 197}, "debye_temperature_of_the_mean_frequency_K": 333, "widest_gap_cm-1": 0, "zero_point_energy_meV_per_atom": 32.3, "vibrational_free_energy_meV_per_atom": {"50 K": 32, "100 K": 29, "200 K": 12, "298 K": -16, "600 K": -144, "1000 K": -373}, "vibrational_entropy_J_per_K_mol_atoms": {"50 K": 2.2, "100 K": 9.4, "200 K": 22.5, "298 K": 31.6, "600 K": 48.4, "1000 K": 61.0}, "isochoric_heat_capacity_J_per_K_mol_atoms": {"50 K": 5.7, "100 K": 15.2, "200 K": 21.8, "298 K": 23.4, "600 K": 24.6, "1000 K": 24.8}, "isochoric_specific_heat_at_298_K_J_per_g_K": 0.49, "mean_on_site_force_constant_N_per_m": {"Ca": 83, "Se": 100, "S": 77}, "rms_displacement_along_one_axis_at_298_K_Å": {"Ca": 0.094, "Se": 0.085, "S": 0.092}, "rms_displacement_along_one_axis_at_0_K_Å": {"Ca": 0.052, "Se": 0.042, "S": 0.054}, "rms_displacement_by_axis_at_298_K_Å": {"Ca": {"c": 0.095, "perpendicular to c": 0.094}, "Se": {"c": 0.085, "perpendicular to c": 0.085}, "S": {"c": 0.091, "perpendicular to c": 0.092}}}, "ground_state": {"method": "r²SCAN", "program": "dft", "energy_above_hull_meV_per_atom": 16, "magnetic_order": "none"}, "notes_on_the_results": {"notes": ["The zone's boundary is listed only where a wave doubles the cell. The softest mode there has 70% of its kinetic energy on Se and 30% on Ca, and moves the atoms mostly perpendicular to c.", "The spectrum has no gap wider than 6 cm⁻¹.", "The remaining notes are on the crystal's structure and ground state.", "Another structure of this formula, one from Alexandria in space group R-3m, lies 9 meV per atom below the crystal."]}, "run_times": {"this_property": ["r²SCAN single point, 19 runs: from 7 s (4 atoms, 256 k-points) to 34 s (8 atoms, 128 k-points) on 4 vCPUs, summing to 4.2 min.", "r²SCAN single point, 27 runs: from 7 s (16 atoms, 64 k-points) to 45 s (32 atoms, 32 k-points) on 16 vCPUs, summing to 10 min.", "r²SCAN DFPT permittivity and Born charges with their ground state (4 atoms, 150 k-points, further k-points of its own for the field's response): 9 s on 4 vCPUs (AMD EPYC).", "phonopy, phonon spectrum and thermal properties from given force constants (4 atoms): 1 s on 4 vCPUs (Intel Xeon).", "phonopy, phonon density of states from given force constants (4 atoms): 3 s on 4 vCPUs (AMD EPYC).", "phonopy, phonon dispersion from given force constants (4 atoms): 3 s on 4 vCPUs (AMD EPYC).", "Together these used 3.0 vCPU-hours."]}}